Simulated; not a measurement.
{"material": "amorphous Si₀.₈Hf₀.₂O₂ on InGaAs₂", "family": "amorphous insulators on silicon, germanium and other cubic channels", "design": {"channel": "InGaAs2", "host": "Si", "guest": "Hf", "share": 0.2, "nitrogen": 0}, "what": "one periodic stack of amorphous Si₀.₈Hf₀.₂O₂ and InGaAs₂(001), with two interfaces", "formula": "Ga24Hf10In24As40O112Si40", "method": "A stack is periodic, with two abrupt interfaces on InGaAs₂(001), and has no native oxide, interlayer, hydrogen or fixed charge. Both of the channel's faces end in Ga and In. The insulator has just enough extra anions to take the electrons of the faces' cut bonds. The channel is an unstrained, ordered cell of eight atoms, and not a random alloy. The insulator was melted and quenched between the faces by the learned potential PET-MAD, with every mass set to 25 u, under restraints that keep the channel whole, its back bonds free of anions, the anions apart and the film unpolarised. Then r²SCAN relaxed it for up to about eight steps at one k-point, with the channel's inner planes held, and lined up the two sides by the potentials at their atoms. The insulator's edges are medians over 6 cells of the glass alone, which PET-MAD quenched and r²SCAN relaxed. They are from PBE0 with 1/ε∞ of exact exchange, in one snapshot of PET-MAD's zero-point and 300 K vibrations. The channel's edges are HSE06's at r²SCAN's lattice, with the valence edge raised as spin–orbit coupling raises r²SCAN's. The code is our DFT code, but for the channel's lattice and spin–orbit shift and the glass's ε∞, which are VASP's.", "check_against_measurements": {"summary": "This method failed its check, against internal photoemission from one group on 12 channels and photoemission from seven groups on silicon. Between channels, a change in the insulator's conduction edge over the channel's valence edge was 0.68 eV off (root mean square), where 0.5 was allowed and predicting no change gives 0.70. A change of insulator was 0.69 eV off for electrons, against 0.64, and 0.87 for holes, against 0.92. Without silica, both were about twice as far off as predicting no change. Against internal photoemission, the conduction edges of insulators other than silica lay 0.5 eV too low on silicon, on average, and 0.5 eV too high on germanium. Barriers for holes were 0.7 eV too high on average, and Al₂O₃'s and HfO₂'s on silicon 0.9 to 2.3 eV too high. Nine of the alloy channels weren't compared, SiGe among them. The channel's gap, which the barrier for electrons subtracts, is unchecked, as are the density, the permittivity and the bonds.", "properties": {}}, "caveats": ["The potential feels no long-range field, and it sets where the ions near the interface end up, and so the interface's dipole. Melting eight pairs again in r²SCAN moved their mean barriers by up to 0.7 eV, and the standard errors leave that out.", "A stack has a gap if r²SCAN gives it over 0.3 eV at its one k-point. The others are averaged in, and the mean is unsound if they are the majority.", "By our own rule, a cell is partly crystallised if its cations' strongest Bragg peak is over half a perfect crystal's. Glassy ones have 0.15 to 0.4 of it, and some lie between.", "The hybrid's gaps of these glasses can miss those of real films by about 2 eV either way. Silica's is 9.9 eV against a measured 8.9 (Afanas'ev and Stesmans, 2000)."], "this_stack": {"electron_barrier_ev": 4.321, "hole_barrier_ev": 4.115, "r2scan_gap_at_one_k_point_ev": 1.138}, "mean_of_all_stacks": {"electron_barrier_ev": 4.551, "hole_barrier_ev": 3.884, "percent_with_a_gap": 90.0}, "partly_crystallised": false, "strongest_bragg_peak_of_the_cations": 0.176, "mean_atom_of_the_channel_faces": {"bonds_to_insulator_anions": 2.125, "bonds_to_insulator_cations": 0.25, "bonds_along_the_face": 0.0, "share_with_under_four_bonds": 0.0}, "largest_force_left_ev_angstrom": 0.114, "quench_ps": 13.8, "structure_from_learned_potential": {"lattice_angstrom": [[11.782, 0.0, 0.0], [0.0, 11.782, 0.0], [0.0, 0.0, 33.346]], "sites_fractional": [["Ga", 0.0039, 0.0084, 0.4453], ["In", 0.2862, 0.2782, 0.4379], ["Ga", 0.99, 0.5197, 0.4555], ["In", 0.2832, 0.7651, 0.4427], ["Ga", 0.5182, 0.0235, 0.4462], ["In", 0.7097, 0.2059, 0.4556], ["Ga", 0.4898, 0.4939, 0.4422], ["In", 0.7727, 0.7729, 0.4185], ["As", 0.112, 0.3861, 0.4065], ["As", 0.3937, 0.1302, 0.3939], ["As", 0.1229, 0.8778, 0.4024], ["As", 0.3825, 0.6214, 0.3953], ["As", 0.6234, 0.3685, 0.403], ["As", 0.8819, 0.1355, 0.4033], ["As", 0.6057, 0.8868, 0.3918], ["As", 0.9011, 0.6155, 0.3962], ["Ga", 0.9996, 0.2557, 0.3578], ["In", 0.2522, 0.0038, 0.3543], ["Ga", 0.0108, 0.7547, 0.3542], ["In", 0.2418, 0.4969, 0.3545], ["Ga", 0.5065, 0.2566, 0.3536], ["In", 0.7582, 0.0104, 0.3536], ["Ga", 0.4988, 0.7491, 0.3518], ["In", 0.7481, 0.4938, 0.355], ["As", 0.1151, 0.125, 0.3091], ["As", 0.385, 0.375, 0.3091], ["As", 0.1151, 0.625, 0.3091], ["As", 0.385, 0.875, 0.3091], ["As", 0.6151, 0.125, 0.3091], ["As", 0.885, 0.375, 0.3091], ["As", 0.6151, 0.625, 0.3091], ["As", 0.885, 0.875, 0.3091], ["Ga", 0.0, 0.0, 0.265], ["In", 0.25, 0.25, 0.265], ["Ga", 0.0, 0.5, 0.265], ["In", 0.25, 0.75, 0.265], ["Ga", 0.5, 0.0, 0.265], ["In", 0.75, 0.25, 0.265], ["Ga", 0.5, 0.5, 0.265], ["In", 0.75, 0.75, 0.265], ["As", 0.1151, 0.375, 0.2208], ["As", 0.385, 0.125, 0.2208], ["As", 0.1151, 0.875, 0.2208], ["As", 0.385, 0.625, 0.2208], ["As", 0.6151, 0.375, 0.2208], ["As", 0.885, 0.125, 0.2208], ["As", 0.6151, 0.875, 0.2208], ["As", 0.885, 0.625, 0.2208], ["Ga", 0.0, 0.25, 0.1767], ["In", 0.25, 0.0, 0.1767], ["Ga", 0.0, 0.75, 0.1767], ["In", 0.25, 0.5, 0.1767], ["Ga", 0.5, 0.25, 0.1767], ["In", 0.75, 0.0, 0.1767], ["Ga", 0.5, 0.75, 0.1767], ["In", 0.75, 0.5, 0.1767], ["As", 0.1151, 0.125, 0.1325], ["As", 0.385, 0.375, 0.1325], ["As", 0.1151, 0.625, 0.1325], ["As", 0.385, 0.875, 0.1325], ["As", 0.6151, 0.125, 0.1325], ["As", 0.885, 0.375, 0.1325], ["As", 0.6151, 0.625, 0.1325], ["As", 0.885, 0.875, 0.1325], ["Ga", 0.9936, 0.0051, 0.0882], ["In", 0.244, 0.2558, 0.0906], ["Ga", 0.0072, 0.4909, 0.0878], ["In", 0.2537, 0.7428, 0.0892], ["Ga", 0.4975, 0.0041, 0.094], ["In", 0.7551, 0.2477, 0.0883], ["Ga", 0.5003, 0.501, 0.0919], ["In", 0.7599, 0.7452, 0.0882], ["As", 0.1222, 0.3676, 0.0398], ["As", 0.3887, 0.1325, 0.0516], ["As", 0.1083, 0.8704, 0.0492], ["As", 0.3979, 0.6248, 0.0458], ["As", 0.6202, 0.3842, 0.0494], ["As", 0.8829, 0.1305, 0.0385], ["As", 0.6255, 0.8972, 0.0549], ["As", 0.9029, 0.6197, 0.0447], ["Ga", 0.0128, 0.235, 0.9924], ["In", 0.2682, 0.9816, 0.0186], ["Ga", 0.992, 0.7675, 0.9997], ["In", 0.2835, 0.4785, 0.0029], ["Ga", 0.5088, 0.2526, 0.0102], ["In", 0.726, 0.0187, 0.9986], ["Ga", 0.5172, 0.7732, 0.0138], ["In", 0.7346, 0.5318, 0.0071], ["O", 0.8755, 0.9029, 0.4553], ["O", 0.247, 0.25, 0.8523], ["O", 0.2958, 0.2279, 0.6268], ["Si", 0.3597, 0.8977, 0.5083], ["O", 0.8877, 0.6684, 0.5467], ["Si", 0.7679, 0.9168, 0.4859], ["O", 0.4935, 0.7202, 0.6114], ["O", 0.0634, 0.53, 0.5584], ["O", 0.6859, 0.3566, 0.8854], ["Hf", 0.3908, 0.0415, 0.8059], ["Si", 0.5869, 0.6605, 0.583], ["O", 0.5053, 0.7404, 0.7656], ["O", 0.4108, 0.3522, 0.9802], ["Hf", 0.8298, 0.864, 0.7148], ["O", 0.0874, 0.0754, 0.4864], ["Si", 0.4261, 0.8339, 0.6282], ["O", 0.9687, 0.3429, 0.9573], ["O", 0.2938, 0.1806, 0.4915], ["O", 0.1826, 0.1596, 0.558], ["O", 0.0451, 0.632, 0.489], ["O", 0.8949, 0.4244, 0.4807], ["O", 0.7113, 0.5746, 0.8956], ["O", 0.3761, 0.4134, 0.6694], ["O", 0.6858, 0.7597, 0.7139], ["O", 0.949, 0.4165, 0.6131], ["O", 0.9044, 0.3193, 0.8811], ["O", 0.85, 0.8437, 0.5944], ["O", 0.4807, 0.2343, 0.9198], ["O", 0.5824, 0.3659, 0.5209], ["Si", 0.4393, 0.3607, 0.9312], ["Si", 0.9242, 0.9478, 0.8295], ["O", 0.1448, 0.4558, 0.7457], ["O", 0.8005, 0.6398, 0.7962], ["Si", 0.9229, 0.5156, 0.6444], ["O", 0.7039, 0.047, 0.7866], ["Si", 0.2234, 0.3142, 0.8942], ["Si", 0.0773, 0.3992, 0.7048], ["O", 0.5437, 0.6339, 0.4634], ["O", 0.2205, 0.6409, 0.7896], ["O", 0.9956, 0.8599, 0.7291], ["O", 0.1206, 0.6694, 0.7245], ["O", 0.7007, 0.5623, 0.5096], ["Si", 0.9313, 0.1871, 0.7096], ["O", 0.7116, 0.6821, 0.6029], ["O", 0.8903, 0.7002, 0.7023], ["Si", 0.7923, 0.9579, 0.5746], ["O", 0.3274, 0.396, 0.9071], ["O", 0.6527, 0.7, 0.991], ["O", 0.225, 0.2179, 0.9296], ["O", 0.4993, 0.1295, 0.5561], ["O", 0.0214, 0.1143, 0.7371], ["O", 0.2584, 0.9784, 0.5256], ["O", 0.6571, 0.9694, 0.5769], ["Si", 0.7377, 0.5164, 0.7938], ["O", 0.5863, 0.1409, 0.9791], ["Si", 0.3751, 0.9198, 0.9429], ["Hf", 0.5356, 0.6795, 0.817], ["O", 0.1819, 0.6329, 0.8691], ["Si", 0.4308, 0.4825, 0.7071], ["Si", 0.2651, 0.5964, 0.8328], ["O", 0.714, 0.7823, 0.4836], ["O", 0.8292, 0.9711, 0.8629], ["O", 0.2624, 0.0037, 0.9544], ["O", 0.1788, 0.3213, 0.687], ["Si", 0.0368, 0.4057, 0.5759], ["O", 0.8531, 0.059, 0.5993], ["O", 0.9333, 0.5266, 0.9108], ["O", 0.6854, 0.8976, 0.9556], ["O", 0.1086, 0.3878, 0.8974], ["Si", 0.0502, 0.129, 0.7838], ["O", 0.5887, 0.5229, 0.5767], ["Si", 0.7967, 0.7462, 0.8263], ["Hf", 0.6921, 0.0652, 0.8464], ["O", 0.5292, 0.462, 0.9248], ["O", 0.8092, 0.2254, 0.5042], ["O", 0.4691, 0.9564, 0.6116], ["O", 0.9841, 0.3201, 0.5433], ["O", 0.0514, 0.9035, 0.8429], ["O", 0.3736, 0.2113, 0.7003], ["Si", 0.5513, 0.1194, 0.9303], ["O", 0.8059, 0.4292, 0.8223], ["O", 0.6629, 0.1021, 0.9056], ["Si", 0.6649, 0.4579, 0.9162], ["O", 0.6722, 0.9781, 0.7175], ["O", 0.8655, 0.9468, 0.6675], ["O", 0.1522, 0.3559, 0.5942], ["Si", 0.4521, 0.2437, 0.7383], ["O", 0.3986, 0.932, 0.4625], ["Si", 0.0256, 0.7465, 0.703], ["Si", 0.7513, 0.7863, 0.9698], ["O", 0.4497, 0.8345, 0.6765], ["O", 0.0547, 0.9828, 0.6223], ["O", 0.5752, 0.7193, 0.5393], ["Si", 0.3046, 0.294, 0.6684], ["Si", 0.6621, 0.4609, 0.5404], ["O", 0.0767, 0.754, 0.9554], ["Hf", 0.7118, 0.5891, 0.7019], ["Si", 0.2466, 0.2627, 0.5819], ["Hf", 0.2362, 0.317, 0.7986], ["O", 0.6092, 0.5329, 0.8106], ["O", 0.7998, 0.4997, 0.6644], ["O", 0.8688, 0.7099, 0.8664], ["O", 0.3279, 0.8148, 0.9185], ["Hf", 0.4561, 0.2571, 0.5163], ["O", 0.2588, 0.5824, 0.9567], ["O", 0.7828, 0.4042, 0.5515], ["O", 0.5747, 0.1822, 0.7403], ["O", 0.0751, 0.1057, 0.9684], ["O", 0.6656, 0.7756, 0.8375], ["O", 0.9217, 0.6397, 0.6226], ["O", 0.0869, 0.7504, 0.5609], ["Hf", 0.129, 0.8362, 0.6097], ["O", 0.3321, 0.5649, 0.7263], ["O", 0.5188, 0.0552, 0.8396], ["O", 0.5471, 0.5478, 0.6976], ["O", 0.077, 0.7693, 0.6591], ["O", 0.4707, 0.9156, 0.5358], ["O", 0.9701, 0.3188, 0.7162], ["O", 0.4023, 0.3855, 0.469], ["O", 0.8021, 0.1638, 0.7262], ["Si", 0.935, 0.033, 0.6374], ["O", 0.4678, 0.0082, 0.9275], ["Hf", 0.537, 0.8581, 0.7245], ["O", 0.2666, 0.4593, 0.8247], ["Si", 0.1992, 0.0993, 0.5137], ["O", 0.1411, 0.0459, 0.8893], ["Si", 0.2069, 0.5855, 0.7455], ["O", 0.4539, 0.382, 0.7418], ["O", 0.8486, 0.836, 0.001], ["Si", 0.6294, 0.6741, 0.4977], ["O", 0.3907, 0.6441, 0.8434], ["O", 0.9472, 0.0689, 0.8076], ["O", 0.8277, 0.7, 0.9433], ["O", 0.9483, 0.1495, 0.6638], ["O", 0.7566, 0.2126, 0.8345], ["O", 0.4466, 0.9648, 0.7598], ["O", 0.6739, 0.0053, 0.4705], ["O", 0.3482, 0.3168, 0.557], ["O", 0.5366, 0.1668, 0.4703], ["O", 0.8649, 0.8467, 0.8021], ["Si", 0.0244, 0.6473, 0.5368], ["Si", 0.839, 0.6247, 0.9025], ["O", 0.3107, 0.7711, 0.503], ["O", 0.8244, 0.9506, 0.5277], ["O", 0.2921, 0.825, 0.6189], ["Hf", 0.2036, 0.6978, 0.9228], ["Si", 0.7891, 0.3286, 0.8546], ["Si", 0.169, 0.0935, 0.9333], ["Si", 0.1626, 0.985, 0.8453], ["Si", 0.867, 0.3416, 0.5182], ["Si", 0.9769, 0.3937, 0.9123], ["O", 0.7397, 0.4884, 0.7471], ["O", 0.7309, 0.4379, 0.9574], ["O", 0.0266, 0.5024, 0.6782], ["O", 0.3716, 0.2091, 0.779], ["Si", 0.8423, 0.7066, 0.5904], ["O", 0.1642, 0.0663, 0.8039], ["O", 0.0804, 0.2611, 0.7923], ["O", 0.4064, 0.8741, 0.9889], ["Si", 0.6879, 0.098, 0.7426], ["Si", 0.5236, 0.0012, 0.5692], ["O", 0.2917, 0.9431, 0.8423]]}, "structure_after_r2scan": {"lattice_angstrom": [[11.782, 0.0, 0.0], [0.0, 11.782, 0.0], [0.0, 0.0, 33.346]], "sites_fractional": [["Ga", 0.9906, 0.0018, 0.4436], ["In", 0.2824, 0.2675, 0.435], ["Ga", 0.9775, 0.5077, 0.4535], ["In", 0.2739, 0.7623, 0.4369], ["Ga", 0.5297, 0.9925, 0.4493], ["In", 0.7024, 0.2234, 0.4507], ["Ga", 0.4799, 0.4897, 0.4421], ["In", 0.772, 0.7633, 0.4168], ["As", 0.1072, 0.3782, 0.4062], ["As", 0.3949, 0.12, 0.3938], ["As", 0.1139, 0.8766, 0.4], ["As", 0.3792, 0.6171, 0.3935], ["As", 0.6128, 0.3715, 0.4004], ["As", 0.8753, 0.1352, 0.4023], ["As", 0.6073, 0.8799, 0.3909], ["As", 0.9013, 0.6096, 0.3934], ["Ga", 0.9975, 0.2513, 0.357], ["In", 0.2497, 0.0032, 0.3541], ["Ga", 0.008, 0.753, 0.3528], ["In", 0.237, 0.4906, 0.3543], ["Ga", 0.4991, 0.2502, 0.353], ["In", 0.7565, 0.0089, 0.3532], ["Ga", 0.4953, 0.7455, 0.3513], ["In", 0.7454, 0.492, 0.3542], ["As", 0.1151, 0.125, 0.3091], ["As", 0.385, 0.375, 0.3091], ["As", 0.1151, 0.625, 0.3091], ["As", 0.385, 0.875, 0.3091], ["As", 0.6151, 0.125, 0.3091], ["As", 0.885, 0.375, 0.3091], ["As", 0.6151, 0.625, 0.3091], ["As", 0.885, 0.875, 0.3091], ["Ga", 0.0, 0.0, 0.265], ["In", 0.25, 0.25, 0.265], ["Ga", 0.0, 0.5, 0.265], ["In", 0.25, 0.75, 0.265], ["Ga", 0.5, 0.0, 0.265], ["In", 0.75, 0.25, 0.265], ["Ga", 0.5, 0.5, 0.265], ["In", 0.75, 0.75, 0.265], ["As", 0.1151, 0.375, 0.2208], ["As", 0.385, 0.125, 0.2208], ["As", 0.1151, 0.875, 0.2208], ["As", 0.385, 0.625, 0.2208], ["As", 0.6151, 0.375, 0.2208], ["As", 0.885, 0.125, 0.2208], ["As", 0.6151, 0.875, 0.2208], ["As", 0.885, 0.625, 0.2208], ["Ga", 0.0, 0.25, 0.1767], ["In", 0.25, 0.0, 0.1767], ["Ga", 0.0, 0.75, 0.1767], ["In", 0.25, 0.5, 0.1767], ["Ga", 0.5, 0.25, 0.1767], ["In", 0.75, 0.0, 0.1767], ["Ga", 0.5, 0.75, 0.1767], ["In", 0.75, 0.5, 0.1767], ["As", 0.1151, 0.125, 0.1325], ["As", 0.385, 0.375, 0.1325], ["As", 0.1151, 0.625, 0.1325], ["As", 0.385, 0.875, 0.1325], ["As", 0.6151, 0.125, 0.1325], ["As", 0.885, 0.375, 0.1325], ["As", 0.6151, 0.625, 0.1325], ["As", 0.885, 0.875, 0.1325], ["Ga", 0.9939, 0.0035, 0.087], ["In", 0.2427, 0.2566, 0.0894], ["Ga", 0.0061, 0.491, 0.0864], ["In", 0.2526, 0.7436, 0.0886], ["Ga", 0.4991, 0.0026, 0.0927], ["In", 0.7545, 0.2478, 0.0871], ["Ga", 0.5002, 0.5003, 0.0906], ["In", 0.7597, 0.7441, 0.0877], ["As", 0.1184, 0.3643, 0.0369], ["As", 0.3863, 0.1292, 0.0499], ["As", 0.1039, 0.865, 0.0461], ["As", 0.3951, 0.6231, 0.0438], ["As", 0.6158, 0.3798, 0.0464], ["As", 0.8788, 0.1261, 0.0362], ["As", 0.6242, 0.8927, 0.0521], ["As", 0.8969, 0.6164, 0.0418], ["Ga", 0.007, 0.2297, 0.9888], ["In", 0.2657, 0.9776, 0.0168], ["Ga", 0.9885, 0.7603, 0.9955], ["In", 0.2817, 0.4756, 0.0003], ["Ga", 0.5027, 0.2478, 0.0068], ["In", 0.7221, 0.0128, 0.9946], ["Ga", 0.5154, 0.7685, 0.0106], ["In", 0.7293, 0.5255, 0.0025], ["O", 0.8643, 0.8958, 0.4539], ["O", 0.2384, 0.2349, 0.8488], ["O", 0.2858, 0.2024, 0.6231], ["Si", 0.3501, 0.8738, 0.5054], ["O", 0.8648, 0.6413, 0.5486], ["Si", 0.7664, 0.8849, 0.4891], ["O", 0.4831, 0.6922, 0.607], ["O", 0.0483, 0.5093, 0.5537], ["O", 0.6788, 0.3502, 0.8791], ["Hf", 0.3814, 0.0198, 0.8024], ["Si", 0.5846, 0.6304, 0.5833], ["O", 0.4991, 0.7128, 0.7612], ["O", 0.4075, 0.3478, 0.9756], ["Hf", 0.8229, 0.836, 0.7164], ["O", 0.0841, 0.0636, 0.4823], ["Si", 0.4171, 0.8056, 0.6254], ["O", 0.9655, 0.3372, 0.9528], ["O", 0.2928, 0.1611, 0.487], ["O", 0.1785, 0.1428, 0.5536], ["O", 0.0154, 0.6231, 0.4878], ["O", 0.8869, 0.4009, 0.4751], ["O", 0.7065, 0.5663, 0.889], ["O", 0.3653, 0.3868, 0.6643], ["O", 0.6775, 0.7357, 0.709], ["O", 0.9472, 0.3833, 0.6091], ["O", 0.8981, 0.3118, 0.8765], ["O", 0.829, 0.8089, 0.5991], ["O", 0.4744, 0.2276, 0.9147], ["O", 0.5844, 0.3316, 0.5167], ["Si", 0.4331, 0.3539, 0.9266], ["Si", 0.9157, 0.9324, 0.8261], ["O", 0.1454, 0.4278, 0.7428], ["O", 0.7945, 0.6256, 0.7905], ["Si", 0.9198, 0.4773, 0.6425], ["O", 0.6991, 0.028, 0.7844], ["Si", 0.2165, 0.3025, 0.8904], ["Si", 0.0742, 0.3682, 0.7034], ["O", 0.5348, 0.6264, 0.4653], ["O", 0.2186, 0.6223, 0.7843], ["O", 0.9904, 0.8267, 0.7272], ["O", 0.111, 0.6349, 0.7195], ["O", 0.6912, 0.5263, 0.5027], ["Si", 0.9239, 0.1614, 0.7077], ["O", 0.7013, 0.639, 0.6104], ["O", 0.88, 0.6734, 0.6983], ["Si", 0.784, 0.9229, 0.5758], ["O", 0.3213, 0.3848, 0.9016], ["O", 0.6488, 0.6948, 0.9859], ["O", 0.2177, 0.2066, 0.9256], ["O", 0.4913, 0.0919, 0.5493], ["O", 0.0144, 0.087, 0.7344], ["O", 0.2531, 0.9609, 0.5213], ["O", 0.6498, 0.9384, 0.5723], ["Si", 0.7321, 0.5013, 0.7883], ["O", 0.578, 0.1347, 0.9753], ["Si", 0.3675, 0.9127, 0.9402], ["Hf", 0.5309, 0.6605, 0.8136], ["O", 0.1767, 0.622, 0.8643], ["Si", 0.4233, 0.4576, 0.7012], ["Si", 0.2592, 0.5804, 0.8286], ["O", 0.7283, 0.746, 0.4812], ["O", 0.8187, 0.9525, 0.8587], ["O", 0.2536, 0.9951, 0.9517], ["O", 0.1722, 0.2872, 0.6849], ["Si", 0.0333, 0.3833, 0.5715], ["O", 0.8412, 0.0265, 0.5998], ["O", 0.9288, 0.5192, 0.9053], ["O", 0.6797, 0.8924, 0.9509], ["O", 0.1022, 0.3771, 0.8917], ["Si", 0.0453, 0.1092, 0.7809], ["O", 0.583, 0.4956, 0.5714], ["Si", 0.7905, 0.7321, 0.8209], ["Hf", 0.6837, 0.0519, 0.844], ["O", 0.5224, 0.4549, 0.9181], ["O", 0.8078, 0.2041, 0.4981], ["O", 0.4636, 0.9274, 0.609], ["O", 0.9847, 0.299, 0.5373], ["O", 0.0424, 0.8871, 0.8395], ["O", 0.3715, 0.184, 0.6957], ["Si", 0.5423, 0.1124, 0.9272], ["O", 0.8017, 0.4112, 0.8149], ["O", 0.6537, 0.0939, 0.9021], ["Si", 0.6585, 0.4508, 0.9105], ["O", 0.6634, 0.9527, 0.7161], ["O", 0.8601, 0.9239, 0.6697], ["O", 0.1556, 0.3431, 0.5868], ["Si", 0.4457, 0.2198, 0.7346], ["O", 0.3954, 0.913, 0.4603], ["Si", 0.0162, 0.716, 0.7], ["Si", 0.747, 0.7813, 0.965], ["O", 0.4414, 0.8058, 0.6734], ["O", 0.0443, 0.957, 0.6207], ["O", 0.6031, 0.6976, 0.5413], ["Si", 0.2978, 0.2655, 0.6653], ["Si", 0.6583, 0.431, 0.5364], ["O", 0.0725, 0.741, 0.9508], ["Hf", 0.7035, 0.5659, 0.6938], ["Si", 0.2452, 0.2424, 0.5782], ["Hf", 0.2319, 0.2994, 0.7951], ["O", 0.6044, 0.5154, 0.8058], ["O", 0.7971, 0.4611, 0.6621], ["O", 0.8647, 0.6983, 0.8603], ["O", 0.321, 0.8072, 0.9155], ["Hf", 0.4544, 0.2251, 0.5127], ["O", 0.2608, 0.5705, 0.951], ["O", 0.7815, 0.3799, 0.5476], ["O", 0.5683, 0.1589, 0.7364], ["O", 0.0623, 0.099, 0.9633], ["O", 0.6595, 0.7628, 0.8309], ["O", 0.9182, 0.6031, 0.6218], ["O", 0.0649, 0.7315, 0.5598], ["Hf", 0.1195, 0.812, 0.6081], ["O", 0.3258, 0.5418, 0.7199], ["O", 0.5118, 0.039, 0.8344], ["O", 0.5387, 0.5213, 0.6889], ["O", 0.0668, 0.7411, 0.656], ["O", 0.4579, 0.8753, 0.535], ["O", 0.9638, 0.2925, 0.7145], ["O", 0.4018, 0.3691, 0.4657], ["O", 0.7937, 0.1392, 0.7227], ["Si", 0.9258, 0.0064, 0.6379], ["O", 0.4571, 0.0027, 0.9231], ["Hf", 0.5287, 0.8332, 0.7215], ["O", 0.2607, 0.4434, 0.82], ["Si", 0.1959, 0.0825, 0.5099], ["O", 0.1335, 0.0322, 0.8861], ["Si", 0.2033, 0.5604, 0.7415], ["O", 0.4476, 0.3586, 0.7362], ["O", 0.8474, 0.8328, 0.9941], ["Si", 0.6344, 0.6495, 0.4972], ["O", 0.3852, 0.6266, 0.8389], ["O", 0.9408, 0.0545, 0.8053], ["O", 0.8202, 0.6945, 0.9373], ["O", 0.9412, 0.1268, 0.6614], ["O", 0.752, 0.1975, 0.8313], ["O", 0.4376, 0.9408, 0.7568], ["O", 0.6547, 0.9556, 0.4815], ["O", 0.3529, 0.2882, 0.5541], ["O", 0.5448, 0.1438, 0.4652], ["O", 0.8572, 0.8343, 0.796], ["Si", 0.0013, 0.6285, 0.5363], ["Si", 0.8336, 0.6167, 0.8976], ["O", 0.2928, 0.7522, 0.4973], ["O", 0.831, 0.9078, 0.5304], ["O", 0.284, 0.7986, 0.6144], ["Hf", 0.2005, 0.6863, 0.9187], ["Si", 0.7833, 0.3166, 0.8498], ["Si", 0.1599, 0.083, 0.9302], ["Si", 0.1549, 0.9671, 0.843], ["Si", 0.8654, 0.319, 0.5139], ["Si", 0.9715, 0.3859, 0.9078], ["O", 0.7289, 0.4757, 0.7413], ["O", 0.7249, 0.4336, 0.9517], ["O", 0.0261, 0.4675, 0.6746], ["O", 0.364, 0.1876, 0.7747], ["Si", 0.8293, 0.6723, 0.5943], ["O", 0.1583, 0.0459, 0.8008], ["O", 0.078, 0.2412, 0.7866], ["O", 0.4034, 0.8696, 0.9857], ["Si", 0.6805, 0.0743, 0.7402], ["Si", 0.516, 0.966, 0.5657], ["O", 0.2828, 0.9222, 0.8394]]}, "definitions": "The barrier for holes is the channel's valence edge less the insulator's, and that for electrons is the insulator's conduction edge less the channel's. By our own rule, the glass's valence edge passes over one filled level for every 20 anions, which in oxides usually puts it 0.2 to 0.7 eV under the highest, and with nitrogen can put it further. Its conduction edge passes over up to as many empty levels that are spread over fewer than ten atoms.", "run_times": ["r²SCAN and HSE06 on the channel's crystal in our DFT code (8 atoms): 279 s on 16 vCPUs (AMD EPYC).", "melt, quench and vibrations of the glass with PET-MAD, 6 runs (105 atoms): 878 to 936 s each on 4 vCPUs (Intel Xeon).", "r²SCAN relaxation of the glass in our DFT code, 6 runs (105 atoms): 92 to 231 s each on 16 vCPUs (AMD EPYC, Intel Xeon).", "levels of the glass in our DFT code, once with HSE06 and twice with dielectric-dependent PBE0, 6 runs (105 atoms): 227 to 608 s each on 16 vCPUs (AMD EPYC, Intel Xeon).", "melt and quench of the insulator on the channel with PET-MAD, 10 runs (250 atoms): 634 to 1,808 s each on 16 vCPUs (AMD EPYC, Intel Xeon).", "r²SCAN relaxation of the stack in our DFT code, 10 runs (250 atoms): 285 to 564 s each on 16 vCPUs (AMD EPYC, Intel Xeon)."]}